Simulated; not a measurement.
{"formula": "FeRu4Al3", "space_group": "P4/mmm", "property": "relaxed structure and formation energy", "method": {"name": "r²SCAN", "program": "dft", "known_error": "On magnetic metals in our tests, it missed measured formation enthalpies by 0.08 eV per atom and volumes by 2% on average. Its competing phases and elements may have used any of our builds. Put on one zero, their energies agreed within 0.13 meV per atom in nine of ten, but about one magnetic run in fifty ended in another state."}, "notes": ["A learned potential took the relaxation's first steps, and DFT finished it. No distortion of lower symmetry was looked for, except any that an order of spins or orbitals brings, so the crystal may be unstable against one.", "The hull is built from a list of measured and predicted phases of these elements, in the same method. Most of those were relaxed by a learned potential and then loosely by DFT, which in a few left the potential's cell as it was.", "In our tests the cohesive energies of 22 transition metals missed by 0.4 eV per atom on average, and a compound carries its elements' errors in proportion.", "The states at the Fermi level are averaged over about 0.1 eV.", "A label such as Al1 counts that element's sites, in the structure's order.", "The formation energy is relative to ferromagnetic bcc Fe, hcp Ru and fcc Al.", "Our list of phases has no other structure of this formula, so none was compared.", "r²SCAN puts the magnetic metals Cr, Fe and Co too low in energy beside many of their compounds, so one that has been made can seem unstable, most of all where that element is among its competing phases. In our tests, the formation energies of CoSb, Co₂P, Zr₂Co, HfCo₂, FeGe, FeSi and Cr₃Si lay about 0.1 to 0.2 eV per atom above measured ones, but those of Pt's alloys with Cr or Fe (CrPt₃, FePt, FePt₃ and Fe₃Pt) lay about as far below.", "r²SCAN can give a metal moments that are too large, or that the real one lacks, and can choose the wrong order."], "structure": {"cell": {"a": 4.198, "c": 5.96}, "sites": [["Fe", "1a", 0, 0, 0], ["Ru", "4i", 0, 0.5, 0.2475], ["Al", "1b", 0, 0, 0.5], ["Al", "1c", 0.5, 0.5, 0], ["Al", "1d", 0.5, 0.5, 0.5]], "relaxed_in": "r²SCAN", "before_relaxation": {"source": "a guess, made by putting other elements into another crystal's structure, and relaxing or resizing it with learned potentials", "space_group": "P4/mmm", "cell": {"a": 4.209, "c": 5.955}, "sites": [["Fe", "1a", 0, 0, 0], ["Ru", "4i", 0, 0.5, 0.2487], ["Al", "1b", 0, 0, 0.5], ["Al", "1c", 0.5, 0.5, 0], ["Al", "1d", 0.5, 0.5, 0.5]]}}, "values": {"formation_energy_eV_per_atom": -0.566, "energy_above_hull_meV_per_atom": 0, "cohesive_energy_eV_per_atom": 5.64, "band_gap_eV": 0.0, "states_at_fermi_level_per_eV_per_atom": 0.63, "unenhanced_sommerfeld_coefficient_mJ_per_K2_per_mol_of_atoms": 1.48, "density_g_per_cm3": 8.55, "volume_Å3_per_atom": 13.13, "magnetic_order": "antiferromagnetic", "kind_of_order_is_decided_in_this_method": true, "net_moment_μB_per_formula_unit": 0.0, "dimensions_of_bonding": 3, "is_polar": false, "nearest_neighbours_Å": {"Fe–Ru": 2.57, "Ru–Al": 2.57}, "neighbours": {"Fe": "8 Ru at 2.57 Å and 6 Al (4 at 2.97 and 2 at 2.98 Å)", "Ru": "2 Fe at 2.57 Å, 6 Al (2 at 2.57 and 4 at 2.58 Å) and 6 Ru (1 at 2.95, 4 at 2.97 and 1 at 3.01 Å)", "Al1": "8 Ru at 2.58 Å, 4 Al at 2.97 Å and 2 Fe at 2.98 Å", "Al2": "8 Ru at 2.57 Å, 4 Fe at 2.97 Å and 2 Al at 2.98 Å", "Al3": "8 Ru at 2.58 Å and 6 Al (4 at 2.97 and 2 at 2.98 Å)"}, "lowest_mixture_of_other_formulas": [{"formula": "FeRu6Al5", "space_group": "Cmmm", "share_of_atoms": 0.75, "formation_energy_eV_per_atom": -0.611, "structure_is_by_analogy": true}, {"formula": "Ru2FeAl", "space_group": "Fm-3m", "share_of_atoms": 0.25, "formation_energy_eV_per_atom": -0.389, "structure_is_by_analogy": true}], "energy_above_that_mixture_meV_per_atom": -11}, "notes_on_the_results": {"notes": ["The relaxed crystal is itself among the listed phases, one built by analogy with a form of FeRh₄Al₃."]}, "run_times": {"relaxation_and_ground_state": ["The learned potential PET-OMat, first guess at the structure, which DFT may not use (8 atoms): 8 s on 4 vCPUs (AMD EPYC).", "r²SCAN single point, 10 runs: from 9 s (8 atoms, 294 k-points, light settings) to 30 s (16 atoms, 144 k-points, spin-polarised, light settings) on 4 vCPUs (Intel Xeon), summing to 3.0 min.", "r²SCAN single point, 2 runs (16 atoms, spin-polarised): 11 s (150 k-points, light settings) and 26 s (432 k-points) on 16 vCPUs (Intel Xeon).", "r²SCAN relaxation, 3 runs (spin-polarised, 4 steps): from 12 s (8 atoms, 392 k-points) to 31 s (16 atoms, 432 k-points) on 16 vCPUs (Intel Xeon), summing to 57 s.", "r²SCAN single point with band energies (16 atoms, 432 k-points, bands at 188 k-points, spin-polarised): 42 s on 16 vCPUs (Intel Xeon).", "Together these used 49 vCPU-minutes."]}}